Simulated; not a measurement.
{"material": "amorphous B₅₈Si₂₅H₉C₈ at 1.872 g/cm³", "nominal_atomic_percent": {"B": 58.0, "C": 8.0, "H": 9.0, "Si": 25.0}, "how_its_cells_were_made": "Learned potentials (NEPs) cooled 6 melts of about 106 atoms (starting temperature 2300 to 2800 K) at 4.9 to 6.2 K/ps, at the stated density. Of several coolings of each, the amorphous one of lowest energy was annealed by the learned potential PET-MAD. The amorphous ones were 6 from NEP89. VASP, in r²SCAN+rVV10 without spin, then relaxed each glass's atoms at 0 K. Springs hindered gas molecules from forming while it was hot. The density is an input. So fast a quench leaves far more dangling bonds than a real film has, and the composition may really crystallise or unmix.", "cell": "Number 4 of 6. One cell's values scatter about the glass's.", "atoms_in_the_cell": {"B": 61, "C": 9, "H": 9, "Si": 26}, "structure": {"method": "A learned potential's quench, last relaxed in r²SCAN+rVV10 by our DFT code.", "cubic_cell_side_angstrom": 11.015, "positions_angstrom": {"B": [[5.27, 0.6, 8.16], [5.24, 4.39, 2.33], [5.13, 7.57, 3.08], [8.81, 9.06, 2.07], [4.84, 2.89, 9.87], [7.59, 7.01, 5.75], [5.59, 5.31, 6.98], [7.04, 5.37, 5.9], [3.34, 4.52, 2.45], [0.16, 3.16, 0.12], [7.2, 4.88, 7.63], [3.18, 1.88, 9.72], [2.9, 8.53, 0.52], [6.29, 0.35, 9.63], [2.35, 7.5, 2.03], [1.63, 2.5, 10.16], [5.24, 7.06, 7.38], [0.1, 10.75, 2.51], [5.94, 3.87, 3.92], [3.55, 0.51, 8.65], [10.24, 9.25, 3.12], [6.06, 5.87, 8.59], [8.42, 5.92, 6.9], [7.79, 6.29, 8.56], [4.47, 3.19, 4.96], [1.71, 5.3, 11.0], [6.07, 1.98, 8.95], [8.63, 0.6, 3.47], [7.77, 10.49, 2.28], [10.15, 1.22, 2.67], [2.99, 4.03, 4.14], [5.85, 2.17, 4.24], [8.6, 9.83, 3.73], [8.81, 10.36, 0.83], [4.36, 2.17, 8.33], [4.26, 1.76, 0.05], [4.34, 1.27, 4.39], [3.51, 0.25, 10.47], [3.48, 6.03, 10.72], [3.38, 9.24, 2.0], [4.5, 4.99, 3.8], [6.05, 2.79, 2.51], [2.76, 5.76, 1.34], [6.53, 7.62, 8.45], [10.23, 0.36, 1.09], [5.87, 5.54, 1.09], [5.11, 1.3, 2.87], [3.94, 6.94, 1.09], [10.36, 9.65, 1.37], [8.64, 0.92, 1.71], [4.78, 10.47, 9.46], [5.78, 6.64, 5.7], [3.23, 1.4, 3.08], [10.13, 10.85, 3.97], [5.18, 0.2, 0.04], [6.01, 1.75, 10.69], [2.74, 10.2, 0.59], [6.51, 8.12, 6.58], [3.2, 6.72, 4.62], [2.34, 2.98, 2.89], [2.9, 2.31, 4.51]], "C": [[8.11, 4.91, 3.63], [2.24, 7.54, 3.71], [4.7, 9.16, 2.9], [5.32, 6.76, 1.81], [7.22, 4.6, 4.52], [3.78, 7.58, 10.61], [4.75, 6.59, 4.35], [8.82, 5.33, 2.59], [1.24, 3.98, 10.35]], "H": [[9.52, 5.48, 6.7], [2.73, 0.06, 7.92], [8.12, 7.31, 4.73], [8.35, 7.98, 1.83], [2.09, 2.0, 5.33], [4.1, 7.42, 7.61], [5.61, 0.17, 7.1], [0.95, 4.18, 9.3], [10.6, 0.01, 5.05]], "Si": [[5.03, 8.48, 9.51], [8.18, 10.73, 9.94], [4.33, 3.69, 6.89], [10.78, 1.27, 10.38], [2.1, 10.89, 2.47], [2.86, 9.28, 4.11], [7.06, 9.78, 5.32], [7.84, 5.57, 1.07], [7.42, 2.38, 1.01], [7.49, 1.2, 5.03], [9.01, 3.45, 10.48], [5.06, 4.93, 10.16], [9.92, 0.11, 8.49], [0.04, 6.37, 0.03], [2.72, 5.1, 5.78], [0.78, 8.43, 0.7], [5.77, 10.61, 1.95], [8.63, 1.53, 7.07], [8.42, 7.99, 7.46], [7.71, 3.11, 8.43], [9.0, 5.84, 10.14], [0.44, 7.51, 3.17], [4.88, 10.33, 4.59], [10.68, 5.35, 2.29], [0.35, 2.98, 2.23], [4.07, 2.7, 1.69]]}}, "density": {"method": "It's an input.", "g_per_cm3": 1.87}, "pressure": {"method": "The static pressure at that density, in r²SCAN+rVV10 by our DFT code.", "known_error": "It was within 1.5 GPa of VASP's in 19 films. It depends on the quench, and isn't a prediction of a deposited film's stress.", "gpa": -3.7}, "thermal_conductivity": {"method": "Calculated by the harmonic theory of Allen and Feldman, in r²SCAN+rVV10 without spin, by our plane-wave PAW DFT code. That relaxed the cell's atoms again at its volume, to 0.003 eV/Å, and found its force constants by perturbation theory, at 500 eV and the k-point (¼, ¼, ¼). They were interpolated to 4×4×4 wavevectors, with the long-ranged forces of the Born charges. A mode's diffusivity sums its couplings to the others by the heat flux, and we gave that sum's delta function a Gaussian's standard deviation of 1.8 meV, which is four spacings of the lower half of the modes. The modes have Bose–Einstein statistics, and the structure is frozen at every temperature. Anharmonicity, the long free paths of sound waves, any electrons' heat and a film's interfaces are left out.", "known_error": "It failed its check, and can read far too low. For 17 films of silicon nitride, silicon and carbon at room temperature, it gave a median 0.7 of the measured value, and 0.4 to 1.0 for eight in ten. It told them apart no better than one constant does. Hydrogenated silicon came out at a third of the measured value, and a bulk diamond-like carbon at under a tenth. Three carbon films read 0.8 to 1.5 at room temperature, and 0.4 to 0.9 at 100 K.", "cautions": ["Some of these results are doubtful; see the notes after them."], "at_300_k_w_per_m_k": 0.613, "along_x_y_and_z_at_300_k_w_per_m_k": [0.622, 0.711, 0.508], "by_temperature_w_per_m_k": {"100 K": 0.29, "150 K": 0.423, "200 K": 0.512, "250 K": 0.572, "300 K": 0.613, "400 K": 0.664, "500 K": 0.693, "600 K": 0.709}, "notes_on_the_results": {"cautions": ["In this cell, halving or doubling the Gaussian changes the value at 100 K by 15%."]}}, "dielectric_response": {"method": "Perturbation theory in r²SCAN+rVV10 by our DFT code, on a shifted 2×2×2 mesh, with the ions' part from the harmonic modes at Γ. One soft mode can dominate that part in a cell.", "known_error": "These weren't checked against measurements, and defect levels in a quenched cell's gap can inflate them. In 16 cells the electronic constant was a median 7% above that of a method in VASP, and the static one 11%.", "electronic_dielectric_constant": 10.2, "static_dielectric_constant": 12.3, "mean_born_charges_e": {"B": -0.14, "C": -1.36, "H": -0.25, "Si": 0.89}}, "run_times": ["r²SCAN+rVV10 relaxation, perturbation theory with a field and Allen–Feldman sums in our DFT code (105 atoms): 540 s on 16 vCPUs (AMD EPYC)."]}